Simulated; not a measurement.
{"formula": "CaMgZn", "space_group": "Cmcm", "property": "relaxed structure and formation energy", "method": {"name": "r²SCAN", "program": "dft", "known_error": "On alloys and other crystals with few anions or none in our tests, it missed measured formation enthalpies by 0.05 eV per atom and volumes by 1.5% on average. Its competing phases and elements may have used any of our builds. Put on one zero, their energies agreed within 0.13 meV per atom in nine of ten, but about one magnetic run in fifty ended in another state."}, "notes": ["A learned potential took the relaxation's first steps, and DFT finished it. No distortion of lower symmetry was looked for, except any that an order of spins or orbitals brings, so the crystal may be unstable against one.", "The hull is built from a list of measured and predicted phases of these elements, in the same method. Most of those were relaxed by a learned potential and then loosely by DFT, which in a few left the potential's cell as it was.", "The states at the Fermi level are averaged over about 0.1 eV.", "The formation energy is relative to fcc Ca, hcp Mg and hcp Zn."], "structure": {"cell": {"a": 4.533, "b": 10.941, "c": 5.933}, "sites": [["Ca", "4c", 0, 0.2942, 0.25], ["Mg", "4a", 0, 0, 0], ["Zn", "4c", 0, 0.5867, 0.25]], "relaxed_in": "r²SCAN", "before_relaxation": {"source": "a calculated one from the Alexandria database", "space_group": "Cmcm", "cell": {"a": 4.501, "b": 10.973, "c": 6.064}, "sites": [["Ca", "4c", 0, 0.2958, 0.25], ["Mg", "4a", 0, 0, 0], ["Zn", "4c", 0, 0.5898, 0.25]]}}, "values": {"formation_energy_eV_per_atom": -0.193, "energy_above_hull_meV_per_atom": 32, "cohesive_energy_eV_per_atom": 1.95, "band_gap_eV": 0.0, "states_at_fermi_level_per_eV_per_atom": 0.65, "unenhanced_sommerfeld_coefficient_mJ_per_K2_per_mol_of_atoms": 1.54, "density_g_per_cm3": 2.93, "volume_Å3_per_atom": 24.52, "magnetic_order": "none", "dimensions_of_bonding": 3, "is_polar": false, "nearest_neighbours_Å": {"Mg–Zn": 2.87, "Ca–Zn": 3.2}, "neighbours": {"Ca": "5 Zn (1 at 3.20, 2 at 3.21 and 2 at 3.24 Å), 6 Mg (4 at 3.52 and 2 at 3.54 Å) and 4 Ca at 3.86 Å", "Mg": "4 Zn at 2.87 Å, 2 Mg at 2.97 Å and 6 Ca (4 at 3.52 and 2 at 3.54 Å)", "Zn": "4 Mg at 2.87 Å and 5 Ca (1 at 3.20, 2 at 3.21 and 2 at 3.24 Å)"}, "shortest_distances_of_other_pairs_Å": {"Zn–Zn": 3.52}, "lowest_mixture_of_other_formulas": [{"formula": "CaMg2", "space_group": "P6_3/mmc", "share_of_atoms": 0.5, "formation_energy_eV_per_atom": -0.131, "structure_is_from": "the Materials Project"}, {"formula": "CaZn2", "space_group": "Imma", "share_of_atoms": 0.5, "formation_energy_eV_per_atom": -0.318, "structure_is_from": "the Materials Project"}], "energy_above_that_mixture_meV_per_atom": 32}, "notes_on_the_results": {"notes": ["Another structure of this formula, one from Alexandria in space group Pnma, lies 14 meV per atom below the crystal. That structure has a formation energy of −0.207 eV per atom and 24.5 Å³ per atom, and is listed with 12 atoms in its primitive cell. On its own mesh of k-points, that structure's gap is zero in r²SCAN.", "No lower state came from starting with parallel or opposed spins."]}, "run_times": {"relaxation_and_ground_state": ["The learned potential PET-MAD, first guess at the structure, which DFT may not use (6 atoms): 10 s on 4 vCPUs (Intel Xeon).", "r²SCAN single point, 10 runs: from 6 s (6 atoms, 300 k-points, light settings) to 25 s (6 atoms, 240 k-points, spin-polarised, light settings) on 4 vCPUs (Intel Xeon), summing to 2.3 min.", "r²SCAN single point, 2 runs (12 atoms, spin-polarised, light settings): 9 s (150 k-points) and 13 s (120 k-points) on 16 vCPUs (Intel Xeon).", "r²SCAN relaxation (6 atoms, 240 k-points, 7 steps): 20 s on 4 vCPUs (Intel Xeon).", "r²SCAN single point with band energies (6 atoms, 320 k-points, bands at 261 k-points): 6 s on 16 vCPUs (Intel Xeon).", "Together these used 19 vCPU-minutes."]}}